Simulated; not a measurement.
{"formula": "Mg5FeCl12", "space_group": "C2/m", "property": "effective masses", "method": {"name": "r²SCAN+U+rVV10 without spin–orbit coupling or phonons, as the bare bands' conductivity masses, averaged over each edge's carriers at 300 K", "program": "The DFT code and BoltzTraP2 26.3.1"}, "notes": ["The layers lie in the ab plane.", "A carrier's mass is the harmonic mean over directions.", "The distance to the next band is the least at one k-point, among the states within 0.1 eV of the edge.", "A density-of-states mass is that of one band with both spins which would hold as many carriers.", "The moments are held in their order, which a real crystal may have lost at 300 K. Another order, even of nearly the same energy, can halve or double a heavy mass.", "Values are capped at 50 mₑ. A heavier mass is only rough, and the interpolation's noise can make it far too light.", "The calculated cell is nearly 3 copies of a smaller one. That folds the bands, so the next band can be the same one, brought from another wavevector.", "These masses can depend strongly on the U, and with the same U two codes differed by a quarter in one of our tests. Real carriers in such a crystal may hop as small polarons, which are left out.", "The remaining notes are on the crystal's structure and ground state.", "In our tests on five chlorides and bromides, the gap in r²SCAN with a U was up to 1.5 eV too narrow.", "r²SCAN+U+rVV10 can choose the wrong magnetic order, or give one to a crystal that really has none."], "caution": "Some of these results are doubtful; see the notes after them.", "structure": {"cell": {"a": 6.277, "b": 10.828, "c": 11.849, "beta": 79.83}, "sites": [["Mg", "2a", 0, 0, 0], ["Mg", "4g", 0, 0.3333, 0], ["Mg", "4h", 0, 0.1665, 0.5], ["Fe", "2d", 0, 0.5, 0.5], ["Cl", "4i", 0.1266, 0, 0.6175], ["Cl", "4i", 0.2941, 0, 0.1175], ["Cl", "8j", 0.1272, 0.3343, 0.6175], ["Cl", "8j", 0.2059, 0.1667, 0.8825]], "relaxed_in": "r²SCAN+U+rVV10 (U = 2.5 eV on Fe)", "starting_structure": "a guess, made by putting other elements into another crystal's structure, and relaxing or resizing it with learned potentials"}, "values": {"electron_mass_mₑ": 11, "electron_masses_by_direction_mₑ": {"along b": 4.9, "along a": 16, "normal to the ab plane": "over 50"}, "electron_mass_within_layers_mₑ": 7.5, "electron_density_of_states_mass_mₑ": 5.1, "effective_density_of_conduction_states_at_300_K_per_cm3": 2.9e+20, "distance_to_the_next_conduction_band_of_its_spin_eV": 0.2, "distance_to_the_conduction_bottom_of_the_other_spin_eV": 1.95, "hole_mass_mₑ": 11, "hole_masses_by_direction_mₑ": {"along a": 4.0, "along b": 38, "normal to the ab plane": "over 50"}, "hole_mass_within_layers_mₑ": 7.2, "hole_density_of_states_mass_mₑ": 5.4, "effective_density_of_valence_states_at_300_K_per_cm3": 3.1e+20, "distance_to_the_next_valence_band_of_its_spin_eV": 1.07, "distance_to_the_valence_top_of_the_other_spin_eV": 0.71}, "ground_state": {"method": "r²SCAN+U+rVV10", "program": "dft", "energy_above_hull_meV_per_atom": 1, "magnetic_order": "ferromagnetic", "kind_of_order_is_decided_in_this_method": false}, "notes_on_the_results": {"notes": ["Electrons: 4.92 mₑ along b, 15.7 along a and 28000 normal to the ab plane, with a harmonic mean of 11.2. Within the layers the mass runs from 4.92 mₑ along b to 15.7 along a, with a harmonic mean of 7.49. Their density-of-states mass, that of one band with both spins which would hold as many carriers as all their valleys do, is 5.07 mₑ. At the edge's own wavevector, the next band of its spin lies 0.32 eV higher. Among the states within 0.1 eV of the edge, that vertical distance falls to about 0.20 eV. The other spin's edge lies about 1.95 eV higher.", "Holes: 3.96 mₑ along a, 38.5 along b and 830 normal to the ab plane, with a harmonic mean of 10.7. Within the layers the mass runs from 3.96 mₑ along a to 38.5 along b, with a harmonic mean of 7.18. Their density-of-states mass, that of one band with both spins which would hold as many carriers as all their valleys do, is 5.36 mₑ. At the edge's own wavevector, the next band of its spin lies 1.36 eV lower. Among the states within 0.1 eV of the edge, that vertical distance falls to about 1.07 eV. The other spin's edge lies about 0.71 eV lower.", "The remaining notes are on the crystal's structure and ground state.", "The magnetic order is undecided, since the lowest states are too close to rank with confidence.", "The gap depends on the order: in r²SCAN+U+rVV10 and on the same k-points, another state, with opposed spins and no net moment, has a gap that is 0.11 eV wider."], "on_the_method": {"known_error": "We have no test on magnets or on bands as narrow as its electrons' and holes', whose masses depend strongly on the functional and the U, and whose real carriers often hop as small polarons."}}, "run_times": {"this_property": ["r²SCAN+U+rVV10 single point with band energies, 4 runs (18 atoms, 108 k-points, spin-polarised): from 46 s (bands at 143 k-points) to 2.1 min (bands at 320 k-points) on 16 vCPUs (Intel Xeon), summing to 5.2 min.", "BoltzTraP2, band interpolation and Boltzmann transport (18 atoms, 3 bands, 159 irreducible k-points): 3 s on 4 vCPUs (AMD EPYC).", "Together these used 84 vCPU-minutes."]}}